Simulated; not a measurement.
{"formula": "Ti5Pd4In", "space_group": "Pmmm", "property": "magnetic ground state among collinear orders", "method": {"name": "r²SCAN", "program": "dft", "known_error": "On metals with no moment on V to Ni or in an f shell in our tests, it told rightly whether a magnet has a net moment or is an antiferromagnet in 4 of 7, gave moments to 7 of 18 that have no magnetic order, and made weak magnets' moments several times too large. Its competing phases and elements may have used any of our builds. Put on one zero, their energies agreed within 0.13 meV per atom in nine of ten, but about one magnetic run in fifty ended in another state."}, "notes": ["The moments are spins alone, and a site's is that within a sphere whose radius is about 0.4 of its atom's shortest bond.", "A label such as Ti1 counts that element's sites, in the structure's order.", "r²SCAN can give a metal moments that are too large, or that the real one lacks, and can choose the wrong order."], "caution": "Some of these results are doubtful; see the notes after them.", "structure": {"cell": {"a": 2.875, "b": 3.903, "c": 14.407}, "sites": [["Ti", "1a", 0, 0, 0], ["Ti", "2q", 0, 0, 0.1954], ["Ti", "2q", 0, 0, 0.3873], ["Pd", "2t", 0.5, 0.5, 0.0973], ["Pd", "2t", 0.5, 0.5, 0.2935], ["In", "1h", 0.5, 0.5, 0.5]], "relaxed_in": "r²SCAN", "starting_structure": "a calculated one from the Alexandria database"}, "values": {"magnetic_order": "antiferromagnetic", "kind_of_order_is_decided_in_this_method": false, "net_moment_μB_per_formula_unit": 0.0, "site_moments_μB": {"Ti1": [0.6, -0.6], "Ti2": [0.72, -0.72], "Ti3": [0.71, -0.71]}, "list_of_orders": [{"order": "the ground state's order (spins opposed in none of the Ti2–Ti3 pairs at 2.77 Å, none of the Ti1–Ti2 pairs at 2.82 Å, all of the Ti3–Ti3 pairs at 3.26 Å and all of the Ti1–Ti1 pairs at 3.90 Å)", "energy_meV_per_magnetic_atom": -10.7}, {"order": "spins opposed in none of the Ti2–Ti3 pairs at 2.77 Å, none of the Ti1–Ti2 pairs at 2.82 Å, none of the Ti3–Ti3 pairs at 3.26 Å and all of the Ti1–Ti1 pairs at 3.90 Å", "energy_meV_per_magnetic_atom": -9.0}, {"order": "spins opposed in none of the Ti2–Ti3 pairs at 2.77 Å, half of the Ti1–Ti2 pairs at 2.82 Å, all of the Ti3–Ti3 pairs at 3.26 Å and none of the Ti1–Ti1 pairs at 3.90 Å", "energy_meV_per_magnetic_atom": -8.7}, {"order": "parallel spins", "energy_meV_per_magnetic_atom": 0}, {"order": "spins opposed in all of the Ti2–Ti3 pairs at 2.77 Å, none of the Ti1–Ti2 pairs at 2.82 Å, all of the Ti3–Ti3 pairs at 3.26 Å and all of the Ti1–Ti1 pairs at 3.90 Å (0.3 to 0.7 μB on Ti)", "energy_meV_per_magnetic_atom": 16.6}]}, "ground_state": {"method": "r²SCAN", "program": "dft", "energy_above_hull_meV_per_atom": 52}, "notes_on_the_results": {"notes": ["By their coarse meshes of k-points, the list's energies can be several meV off.", "The magnetic order is undecided, since the lowest states are too close to rank with confidence. One of them has a net moment of 0.7 μB per formula unit, and the values are for another. Spins are parallel out to 2.88 Å, and opposed in all of the Ti3–Ti3 pairs at 3.25 Å and in all of the Ti1–Ti1 pairs at 3.90 Å.", "This is the lowest state found from 38 collinear starts. The list's distances and energies, per Ti, are from rougher runs with fewer k-points, on the structure relaxed from parallel spins. With the two compared states relaxed and with the full k-points, this state lies 9.9 meV per Ti below parallel spins. The list leaves out further states, from −5.3 up."]}}